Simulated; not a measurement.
{"formula": "Ba5GeBi2", "space_group": "Pnma", "property": "effective masses", "method": {"name": "r²SCAN+rVV10 without spin–orbit coupling or phonons, as the bare bands' conductivity masses, averaged over each edge's carriers at 300 K", "program": "The DFT code and BoltzTraP2 26.3.1", "known_error": "Without spin–orbit coupling, masses in compounds of Tl, Pb, Bi, Po or At can be far off, and in our tests on two lead chalcogenides were about four times the measured ones or more."}, "notes": ["A carrier's mass is the harmonic mean over directions.", "The distance to the next band is the least at one k-point, among the states within 0.1 eV of the edge.", "Spin–orbit coupling on its heavy atoms can change the masses markedly.", "Coordinates of k are in the reciprocal axes of the conventional cell.", "The remaining notes are on the crystal's structure and ground state.", "Without spin–orbit coupling, the gap in r²SCAN+rVV10 of a compound of Pb, Bi or Po can be far wider than the real one, as it is in PbTe and Bi₂Te₃.", "With spin–orbit coupling a gap in r²SCAN+rVV10 is usually too narrow, so it needn't be nearer the real one than the gap without."], "caution": "Some of these results are doubtful; see the notes after them.", "structure": {"cell": {"a": 14.163, "b": 10.52, "c": 8.98}, "sites": [["Ba", "4c", -0.0001, 0.25, 0.0587], ["Ba", "4c", 0.2003, 0.25, 0.6474], ["Ba", "4c", 0.2846, 0.25, 0.1697], ["Ba", "8d", 0.0742, 0.5264, 0.319], ["Ge", "4c", 0.0112, 0.25, 0.4408], ["Bi", "8d", 0.1685, 0.006, 0.9368]], "relaxed_in": "r²SCAN+rVV10", "starting_structure": "a guess, made by putting other elements into another crystal's structure, and relaxing or resizing it with learned potentials"}, "values": {"electron_mass_mₑ": 0.62, "electron_masses_by_direction_mₑ": {"along b": 0.36, "along c": 0.79, "along a": 1.2}, "electron_density_of_states_mass_mₑ": 0.67, "effective_density_of_conduction_states_at_300_K_per_cm3": 1.4e+19, "conduction_bottom_at": "Γ", "distance_to_the_next_conduction_band_eV": 0.01, "hole_mass_mₑ": 1.2, "hole_masses_by_direction_mₑ": {"along b": 0.9, "along a": 1.0, "along c": 2.9}, "hole_density_of_states_mass_mₑ": 2.2, "effective_density_of_valence_states_at_300_K_per_cm3": 8.3e+19, "valence_top_at": "near k = (0, 0, 0.2)", "distance_to_the_next_valence_band_eV": 0.0}, "ground_state": {"method": "r²SCAN+rVV10", "program": "dft", "energy_above_hull_meV_per_atom": 0, "magnetic_order": "none"}, "notes_on_the_results": {"notes": ["With spin–orbit coupling the valence top is at Γ, so the holes' masses may differ from these.", "The remaining notes are on the crystal's structure and ground state.", "The ground state's band edges weren't searched for again with spin–orbit coupling, so its gap with that may be too wide."]}, "run_times": {"this_property": ["r²SCAN+rVV10 single point with band energies, 7 runs (32 atoms, 24 k-points): from 17 s (bands at 1 k-point) to 3.1 min (bands at 320 k-points) on 16 vCPUs (AMD EPYC), summing to 11 min.", "BoltzTraP2, band interpolation and Boltzmann transport (32 atoms, 18 bands, 372 irreducible k-points): 10 s on 4 vCPUs (AMD EPYC).", "Together these used 3.0 vCPU-hours."]}}